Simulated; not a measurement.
{"formula": "AgMnV2O7", "space_group": "C2", "property": "phonon spectrum", "method": {"name": "harmonic phonons by finite displacements in r²SCAN+U", "program": "The DFT code for the forces and phonopy 4.13 for the interpolation, with our own scripts for the force constants and sums", "known_error": "In our tests of r²SCAN on magnetic insulators, mostly with a U, the highest optical frequency at Γ, without any longitudinal shift, was typically 1% from the measured one and at worst 35% (17 crystals), and the entropy, which lacks the spins' part, up to 22% too low (4)."}, "notes": ["The force constants are from frozen waves at 6 distinct wavevectors, on a superlattice that is at least 9 Å across.", "The LO–TO splitting is from Born charges and ε∞ found by perturbation theory with PBEsol+U, on the crystal as relaxed in PBEsol+U, with a U of 3.9 eV on Mn and 2.4 eV on V, so the longitudinal modes and the highest frequency are less sure than the rest.", "The optical frequencies at Γ are without the shift of the longitudinal modes.", "The sums over the modes are given whether or not the crystal survives to each temperature, and leave out anharmonicity, thermal expansion and the spins' part.", "An instability between the calculated wavevectors could be missed, as could a weak one to a uniform strain.", "The Debye temperature is that of a Debye spectrum with the same mean frequency, and can lie far from the usual one, which rests on the sound waves.", "The dispersion's lines are in the reciprocal axes of the conventional cell, and run from Γ up to the wave that doubles the primitive cell. A point with * is interpolated, which is least sure for the lowest branches, and can make a real mode imaginary. At ζ = 0 the longitudinal modes have their shift for that direction. On a superlattice under 10 Å across, a low mode with * can be off by half or more, as one was in our test of HfVGe. Here the interpolation may well make the lowest modes too soft.", "Wavevectors q are in the reciprocal axes of the conventional cell.", "The remaining notes are on the crystal's structure and ground state.", "In our tests on oxides, the gap in r²SCAN with a U missed measured ones by 0.5 eV on average, and was about as often too wide as too narrow.", "r²SCAN+U can choose the wrong magnetic order, or give one to a crystal that really has none."], "caution": "Some of these results are doubtful; see the notes after them.", "values": {"has_imaginary_modes": null, "highest_frequency_cm-1": 928, "optical_frequencies_at_gamma_cm-1": [23, 86, 101, 118, 139, 156, 176, 191, 205, 230, 265, 281, 306, 318, 323, 339, 356, 370, 382, 383, 384, 439, 536, 660, 751, 766, 808, 835, 881, 896], "highest_longitudinal_frequency_at_gamma_cm-1": 927, "frequencies_at_zone_boundary_cm-1": {"q = (1, 0, 0)": [11, 69, 97, 107, 110, 126, 134, 145, 152, 161, 189, 203, 244, 254, 271, 292, 304, 321, 326, 355, 356, 367, 389, 420, 456, 554, 672, 725, 801, 814, 883, 888, 928], "q = (1, 0, 1/2)": [16, 61, 68, 88, 106, 117, 127, 156, 156, 189, 198, 227, 227, 241, 265, 293, 298, 319, 347, 360, 370, 383, 391, 405, 438, 545, 733, 736, 771, 820, 880, 892, 894], "q = (1/2, 1/2, 0)": [17, 48, 80, 93, 100, 118, 134, 147, 151, 163, 186, 205, 240, 262, 267, 298, 319, 329, 332, 340, 356, 380, 383, 420, 454, 536, 707, 748, 776, 822, 884, 890, 921], "q = (0, 0, 1/2)": [23, 77, 94, 96, 99, 108, 135, 156, 166, 177, 184, 211, 248, 248, 269, 278, 300, 314, 328, 337, 358, 397, 398, 432, 457, 542, 689, 705, 809, 828, 866, 889, 924], "q = (1/2, 1/2, 1/2)": [24, 59, 82, 82, 106, 122, 136, 152, 163, 195, 206, 225, 227, 242, 256, 280, 308, 321, 332, 344, 360, 382, 402, 421, 447, 539, 674, 764, 788, 829, 865, 885, 923]}, "dispersion_cm-1": {"(ζ, 0, 0)": {"ζ = 0": [0, 0, 0, 23, 86, 101, 118, 139, 156, 181, 191, 205, 232, 265, 281, 306, 322, 323, 339, 356, 371, 383, 384, 410, 439, 536, 725, 766, 774, 808, 874, 885, 896], "ζ = 1/2*": [17, 56, 75, 95, 102, 113, 125, 146, 152, 164, 176, 211, 227, 253, 280, 302, 324, 330, 332, 351, 357, 367, 401, 417, 447, 538, 726, 735, 791, 812, 885, 888, 908], "ζ = 1": [11, 69, 97, 107, 110, 126, 134, 145, 152, 161, 189, 203, 244, 254, 271, 292, 304, 321, 326, 355, 356, 367, 389, 420, 456, 554, 672, 725, 801, 814, 883, 888, 928]}, "(0, ζ, 0)": {"ζ = 0": [0, 0, 0, 23, 91, 101, 119, 139, 156, 176, 191, 208, 230, 265, 283, 306, 318, 324, 339, 361, 370, 382, 383, 390, 441, 537, 660, 751, 778, 835, 881, 889, 927], "ζ = 1/2*": [5, 36, 68, 71, 111, 118, 123, 136, 161, 183, 194, 211, 226, 255, 281, 308, 311, 317, 327, 341, 355, 382, 383, 416, 452, 545, 664, 737, 788, 828, 882, 889, 928], "ζ = 1": [11, 69, 97, 107, 110, 126, 134, 145, 152, 161, 189, 203, 244, 254, 271, 292, 304, 321, 326, 355, 356, 367, 389, 420, 456, 554, 672, 725, 801, 814, 883, 888, 928]}, "(0, 0, ζ)": {"ζ = 0": [0, 0, 0, 29, 86, 101, 118, 139, 156, 191, 193, 205, 238, 271, 281, 310, 318, 323, 339, 356, 370, 383, 384, 407, 439, 536, 661, 766, 808, 831, 842, 896, 898], "ζ = 1/4*": [23, 53, 60, 85, 96, 113, 121, 139, 159, 182, 186, 215, 234, 262, 275, 302, 310, 321, 329, 344, 354, 385, 402, 421, 448, 539, 668, 742, 808, 829, 855, 890, 915], "ζ = 1/2": [23, 77, 94, 96, 99, 108, 135, 156, 166, 177, 184, 211, 248, 248, 269, 278, 300, 314, 328, 337, 358, 397, 398, 432, 457, 542, 689, 705, 809, 828, 866, 889, 924]}}, "density_of_states": {"bin_width_cm-1": 50, "percent_of_modes": [4, 8, 12, 9, 8, 8, 12, 9, 6, 2, 3, 0, 0, 2, 3, 3, 4, 6, 3]}, "mean_frequency_cm-1": 367, "mean_frequency_by_element_cm-1": {"Ag": 82, "Mn": 250, "V": 399, "O": 415}, "debye_temperature_of_the_mean_frequency_K": 704, "widest_gap_cm-1": 106, "branch_groups": [{"branches": 25, "range_cm-1": [0, 457], "kinetic_energy_percent": {"O": 61, "V": 15, "Ag": 12, "Mn": 12}}, {"branches": 1, "range_cm-1": [535, 554], "kinetic_energy_percent": {"O": 51, "V": 47}}, {"branches": 7, "range_cm-1": [660, 928], "kinetic_energy_percent": {"O": 76, "V": 24}}], "zero_point_energy_meV_per_atom": 68.2, "vibrational_free_energy_meV_per_atom": {"50 K": 68, "100 K": 65, "200 K": 53, "298 K": 33, "600 K": -62, "1000 K": -243}, "vibrational_entropy_J_per_K_mol_atoms": {"50 K": 2.9, "100 K": 7.3, "200 K": 15.7, "298 K": 22.5, "600 K": 37.3, "1000 K": 49.3}, "isochoric_heat_capacity_J_per_K_mol_atoms": {"50 K": 4.1, "100 K": 9.0, "200 K": 15.4, "298 K": 18.8, "600 K": 22.8, "1000 K": 24.1}, "isochoric_specific_heat_at_298_K_J_per_g_K": 0.548, "mean_on_site_force_constant_N_per_m": {"Ag": 75, "Mn": 253, "V": 714, "O": 227}, "rms_displacement_along_one_axis_at_298_K_Å": null, "rms_displacement_along_one_axis_at_0_K_Å": null, "rms_displacement_by_axis_at_298_K_Å": null}, "structure": {"cell": {"a": 7.399, "b": 8.299, "c": 4.862, "beta": 106.3}, "sites": [["Ag", "2a", 0, 0, 0], ["Mn", "2a", 0, 0.3985, 0], ["V", "4c", 0.2032, 0.7388, 0.4173], ["O", "2b", 0, 0.8189, 0.5], ["O", "4c", 0.1216, 0.2264, 0.2638], ["O", "4c", 0.1472, 0.5561, 0.257], ["O", "4c", 0.2299, 0.3659, 0.802]], "relaxed_in": "r²SCAN+U (U = 1.7 eV on Mn and 1 eV on V)", "starting_structure": "a calculated one from the Open Quantum Materials Database"}, "ground_state": {"method": "r²SCAN+U", "program": "dft", "energy_above_hull_meV_per_atom": 10, "magnetic_order": "ferromagnetic"}, "notes_on_the_results": {"notes": ["No mode is imaginary at the wavevectors that were calculated. Between them the interpolation dips to 24i cm⁻¹ in a few modes, which is probably its own error.", "The zone's boundary is listed only where a wave doubles the cell. The softest mode there has 96% of its kinetic energy on Ag. Ag moves furthest.", "The displacements are unsettled and may be far off, and the sums at 50 to 200 K are less sure than the rest, since they rest on the longest waves, which the interpolation makes too soft.", "A mode at Γ or on the zone's boundary is too soft, beside the calculation's noise, to be sure of its frequency or that it's real.", "The forces are those of its calculated ferromagnetic order at 0 K."]}, "run_times": {"this_property": ["r²SCAN+U single point, 155 runs (spin-polarised): from 26 s (11 atoms, 480 k-points) to 1.9 min (22 atoms, 240 k-points) on 16 vCPUs (AMD EPYC), summing to 3.2 h.", "PBEsol+U single point, 6 runs (11 atoms, spin-polarised): from 10 s (40 k-points, light settings) to 48 s (288 k-points) on 4 vCPUs (AMD EPYC), summing to 2.3 min.", "PBEsol+U search for the lowest filling of the orbitals, 2 runs (11 atoms, 3×3×3 k-mesh, spin-polarised, light settings): 8 to 40 s each on 4 vCPUs (AMD EPYC).", "PBEsol+U relaxation (11 atoms, 147 k-points, spin-polarised, 6 steps): 18 s on 16 vCPUs (AMD EPYC).", "PBEsol+U single point with band energies, 3 runs (11 atoms, 288 k-points, spin-polarised): from 18 s (bands at 33 k-points) to 26 s (bands at 267 k-points) on 16 vCPUs (AMD EPYC), summing to 64 s.", "PBEsol+U DFPT permittivity and Born charges with their ground state (11 atoms, 288 k-points, further k-points of its own for the field's response, spin-polarised): 90 s on 16 vCPUs (AMD EPYC).", "phonopy, phonon spectrum and thermal properties from given force constants (11 atoms): 9 s on 4 vCPUs (Intel Xeon).", "phonopy, phonon density of states from given force constants (11 atoms): 4 s on 4 vCPUs (Intel Xeon).", "phonopy, phonon dispersion from given force constants (11 atoms): 2 s on 4 vCPUs (Intel Xeon).", "Together these used 52 vCPU-hours."]}}